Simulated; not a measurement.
{"formula": "Sr2BN2Br", "space_group": "R-3m", "property": "electric field gradients and quadrupole couplings", "method": {"name": "r²SCAN", "program": "dft", "known_error": "In our tests on 74 crystals, 83 quadrupole couplings of various elements lay typically 10% from the measured ones, and within 25% four times in five, though small ones can be far off."}, "notes": ["The gradients are for atoms at rest. Vzz is the tensor's principal value of largest size. A coupling is the size of eQVzz/h, for the isotope's tabulated quadrupole moment Q (Stone, IAEA, INDC(NDS)-0833, 2021).", "The remaining notes are on the crystal's structure and ground state.", "The gap in r²SCAN is typically 20 to 30% too narrow, by our tests."], "values": {"sites": {"Sr": {"Vzz_1e21_V_per_m2": 9.76, "asymmetry": 0.0, "isotope": "87Sr", "quadrupole_coupling_size_MHz": 72.0, "highest_NQR_line_MHz": 12.0}, "B": {"Vzz_1e21_V_per_m2": -3.55, "asymmetry": 0.0, "isotope": "11B", "quadrupole_coupling_size_MHz": 3.48, "highest_NQR_line_MHz": 1.74}, "N": {"Vzz_1e21_V_per_m2": -0.53, "asymmetry": 0.0, "isotope": "14N", "quadrupole_coupling_size_MHz": 0.262, "highest_NQR_line_MHz": 0.196}, "Br": {"Vzz_1e21_V_per_m2": 2.92, "asymmetry": 0.0, "Vzz_axis": "along c", "isotope": "79Br", "quadrupole_coupling_size_MHz": 21.8, "highest_NQR_line_MHz": 10.9}}}, "structure": {"cell": {"a": 4.121, "c": 26.585}, "sites": [["Sr", "6c", 0, 0, 0.252], ["B", "3a", 0, 0, 0], ["N", "6c", 0, 0, 0.0505], ["Br", "3b", 0, 0, 0.5]], "relaxed_in": "r²SCAN", "starting_structure": "a calculated one from the Materials Project"}, "ground_state": {"method": "r²SCAN", "program": "dft", "energy_above_hull_meV_per_atom": 0, "magnetic_order": "none"}, "notes_on_the_results": {"notes": ["By Löwdin's projections, Br's p orbital along the axis of Vzz holds 1.77 electrons, and the two across it 1.81 each on average. These counts move charge from anions to cations, so they compare only between sites with like neighbours, and to about 0.03 electron. In our tests an imbalance of under 0.2 electron followed the gradient poorly."]}, "run_times": {"this_property": ["r²SCAN single point with electric field gradients (6 atoms, 392 k-points): 3 s on 4 vCPUs (AMD EPYC).", "r²SCAN single point (6 atoms, 392 k-points): 4 s on 4 vCPUs (AMD EPYC).", "Together these used 28 vCPU-seconds."]}}